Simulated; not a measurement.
{"formula": "HfTiInC", "space_group": "P6_3mc", "property": "relaxed structure and formation energy", "method": {"name": "r²SCAN", "program": "dft", "known_error": "On alloys and other crystals with few anions or none in our tests, it missed measured formation enthalpies by 0.05 eV per atom and volumes by 1.5% on average. Its competing phases and elements may have used any of our builds. Put on one zero, their energies agreed within 0.13 meV per atom in nine of ten, but about one magnetic run in fifty ended in another state."}, "notes": ["A learned potential took the relaxation's first steps, and DFT finished it. No distortion of lower symmetry was looked for, except any that an order of spins or orbitals brings, so the crystal may be unstable against one.", "The values with spin–orbit coupling rest on a further run, with no atom moved. All the others leave it out.", "The hull is built from a list of measured and predicted phases of these elements, in the same method. Most of those were relaxed by a learned potential and then loosely by DFT, which in a few left the potential's cell as it was.", "In our tests the cohesive energies of 22 transition metals missed by 0.4 eV per atom on average, and a compound carries its elements' errors in proportion.", "The states at the Fermi level are averaged over about 0.1 eV.", "Our list of phases has no other structure of this formula, so none was compared."], "structure": {"cell": {"a": 3.229, "c": 14.468}, "sites": [["Hf", "2b", "1/3", "2/3", 0], ["Ti", "2b", "1/3", "2/3", 0.3392], ["In", "2b", "1/3", "2/3", 0.6743], ["C", "2a", 0, 0, 0.4131]], "relaxed_in": "r²SCAN", "before_relaxation": {"source": "a calculated one from the Open Quantum Materials Database", "space_group": "P6_3mc", "cell": {"a": 3.24, "c": 14.533}, "sites": [["Hf", "2b", "1/3", "2/3", 0], ["Ti", "2b", "1/3", "2/3", 0.3398], ["In", "2b", "1/3", "2/3", 0.6751], ["C", "2a", 0, 0, 0.414]]}}, "values": {"formation_energy_eV_per_atom": -0.785, "energy_above_hull_meV_per_atom": 21, "cohesive_energy_eV_per_atom": 6.05, "band_gap_eV": 0.0, "states_at_fermi_level_per_eV_per_atom": 0.26, "unenhanced_sommerfeld_coefficient_mJ_per_K2_per_mol_of_atoms": 0.61, "density_g_per_cm3": 8.98, "volume_Å3_per_atom": 16.33, "magnetic_order": "none", "formation_energy_with_spin_orbit_eV_per_atom": -0.788, "band_gap_with_spin_orbit_eV": 0.0, "states_at_fermi_level_with_spin_orbit_per_eV_per_atom": 0.26, "dimensions_of_bonding": 3, "is_polar": true, "nearest_neighbours_Å": {"Ti–C": 2.15, "Hf–C": 2.25, "Ti–In": 3.03}, "neighbours": {"Hf": "3 C at 2.25 Å, 3 Ti at 2.98 Å, 3 In at 3.14 Å and 6 Hf at 3.23 Å", "Ti": "3 C at 2.15 Å, 3 Hf at 2.98 Å, 3 In at 3.03 Å and 6 Ti at 3.23 Å", "In": "3 Ti at 3.03 Å, 3 Hf at 3.14 Å and 6 In at 3.23 Å [anticuboctahedron]", "C": "3 Ti at 2.15 Å and 3 Hf at 2.25 Å [CTi₃Hf₃ octahedron, angles 85 to 97°]"}, "lowest_mixture_of_other_formulas": [{"formula": "Hf2InC", "space_group": "P6_3/mmc", "share_of_atoms": 0.5, "formation_energy_eV_per_atom": -0.819, "structure_is_from": "the Materials Project"}, {"formula": "Ti2InC", "space_group": "P6_3/mmc", "share_of_atoms": 0.5, "formation_energy_eV_per_atom": -0.794, "structure_is_from": "the Materials Project"}], "energy_above_that_mixture_meV_per_atom": 21}, "notes_on_the_results": {"notes": ["Through its 3 C, Hf shares edges with 3 Ti, and corners with 6 Hf (Hf–C–Hf 92°) and 3 Ti. Through its 3 C, Ti shares edges with 3 Hf, and corners with 3 Hf and 6 Ti (Ti–C–Ti 97°). That count leaves out In.", "The formation energy is relative to hcp Hf, ω-Ti (lower in r²SCAN than its usual form), tetragonal In and graphite.", "No lower state came from starting with parallel spins."]}, "run_times": {"relaxation_and_ground_state": ["The learned potential PET-MAD, first guess at the structure, which DFT may not use (8 atoms): 17 s on 4 vCPUs (AMD EPYC).", "r²SCAN single point, 5 runs (8 atoms): from 10 s (363 k-points, light settings) to 20 s (900 k-points) on 4 vCPUs (AMD EPYC), summing to 79 s.", "r²SCAN relaxation (8 atoms, 432 k-points, 6 steps): 27 s on 4 vCPUs (AMD EPYC).", "r²SCAN single point with band energies (8 atoms, 432 k-points, bands at 150 k-points): 27 s on 4 vCPUs (AMD EPYC).", "r²SCAN single point with density of states (8 atoms, 162 k-points, 1,296-point k-mesh for the density of states): 20 s on 4 vCPUs (AMD EPYC).", "r²SCAN+SOC single point with density of states (8 atoms, 162 k-points, 1,296-point k-mesh for the density of states): 19 s on 16 vCPUs (AMD EPYC).", "Together these used 16 vCPU-minutes."]}}